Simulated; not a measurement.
{"property": "energy of a planar fault", "host": "InAs", "host_structure": "zinc-blende", "fault": "antiphase boundary on (1 1 0)", "series": ["The antiphase boundary on (1 1 0) in zinc-blende crystals", "Planar faults in zinc-blende InAs"], "definition": "The energy is the excess over the perfect crystal, for each unit of the fault's area. The two elements change places across the boundary, so that as built like atoms bond, as many of each. As it relaxed, its two sides moved 0.6 Å sideways from the ideal structure's.", "method": "r²SCAN, with plane waves and PAW, in a periodic cell of 56 atoms with no vacuum, and two boundaries in its 61 Å. The learned potential PET-MAD relaxed 4 shaken starts, and 4 in cells doubled in the plane. r²SCAN relaxed the ideal structure, the potential's lowest and a shake of the best, with the atoms and the cell's third vector free. No atom was added or removed. The plane waves faded out smoothly about a cutoff of 390 eV, with Gaussian smearing of 0.01 eV, and energies are taken to zero width. It was relaxed on 6×5×1 k-points, and its energy is on 11×8×1. The DFT code's search for lower electronic states ran on each final structure, and included magnetic ones. HSE06, PBEsol and LDA repeated it as single points on r²SCAN's structures, at 300, 300 and 300 eV. The structures were scaled by 0.996 for PBEsol and 0.986 for LDA, which brings the pure host to that functional's own volume. HSE06 took the coarser mesh, and its energies add r²SCAN's change from that to the finer one. TASK gave band edges alone. There is no spin–orbit coupling, and no vibration or temperature. Neighbours are listed out to 3.23 Å, or to 1.22 times the nearest one's distance if that is more.", "known_errors": "Boundaries of this sort haven't been checked against measurements. Cells half as long again moved 14 faults' energies by 1.2 mJ/m² (0.5%) on average, and at most by 9 (2.5%). A search with about three times the starts changed none of 19 boundaries drawn at random.", "doubts": ["Some of these results are doubtful; see the notes after them."], "fault_energy_mJ_per_m2": {"r2SCAN": 440, "HSE06": 434, "PBEsol": 363, "LDA": 370}, "agreement": "The methods agree on the sign. They span 77, or 19% of their mean size.", "band_edges": {"about": "These are one-electron levels of the repeated cell, with no exciton. Each shift is from the perfect crystal's edge, aligned by the atoms' potentials midway between faults, and a narrowing over the gap means that the bands overlap. r²SCAN looked for the edges at the crystal's valleys and along lines of the plane's zone, and the other functionals took its best k-points, which are in the cell's first two reciprocal vectors. A share is a level's within 4 Å of a fault's middle, where 29% of the atoms lie. A level that the fault binds weakly or repels depends on the faults' spacing. A shift away from the gap comes from the repetition, and a lone fault has none. Against 12 measured falls of an exciton's energy at stacking faults, HSE06's narrowing had a median error of 23% (0.03 eV). It was within 15% for six of seven faults in 4H-SiC and 78% too large for the (4,1) fault, and 31 to 52% too small in GaN, ZnO and GaAs. Other boundaries' levels weren't checked. Cells half as long again moved five narrowings by 0.02 eV (14%) on average, and more than doubled 3C-SiC's, which is polar.", "HSE06": {"perfect_gap_eV": 0.345, "narrowing_eV": 0.308, "last_filled_level": {"shift_eV": 0.306, "share_near_a_fault": 0.5, "k_in_the_plane": [0.025, 0.0]}, "first_empty_level": {"shift_eV": -0.002, "share_near_a_fault": 0.26, "k_in_the_plane": [0.0, 0.0]}}, "r2SCAN": {"perfect_gap_eV": 0.087, "narrowing_eV": 0.089, "last_filled_level": {"shift_eV": 0.283, "share_near_a_fault": 0.48, "k_in_the_plane": [0.025, 0.0]}, "first_empty_level": {"shift_eV": 0.195, "share_near_a_fault": 0.47, "k_in_the_plane": [0.0, 0.0]}}, "TASK": {"perfect_gap_eV": 0.678, "narrowing_eV": 0.389, "last_filled_level": {"shift_eV": 0.368, "share_near_a_fault": 0.54, "k_in_the_plane": [0.025, 0.0]}, "first_empty_level": {"shift_eV": -0.021, "share_near_a_fault": 0.27, "k_in_the_plane": [0.0, 0.0]}}, "agreement_on_the_narrowing": "The methods agree on the sign. They span 0.3, or 115% of their mean size."}, "at_the_fault_r2SCAN": {"energy_for_each_cell_of_the_plane_meV": 724.5, "area_of_that_cell_ang2": 26.39, "on_the_coarser_mesh_mJ_per_m2": 437, "expansion_along_the_normal_ang": 0.043, "nearest_inequivalent_atoms": [{"element": "In", "height_ang": -5.46, "neighbours_ang": "2 As at 2.635, 2 As at 2.645", "bader_charge_e": 0.84}, {"element": "As", "height_ang": -5.39, "neighbours_ang": "2 In at 2.645, 1 In at 2.654, 1 In at 2.659", "bader_charge_e": -0.84}, {"element": "As", "height_ang": -3.3, "neighbours_ang": "1 In at 2.634, 3 In at 2.642", "bader_charge_e": -0.85}, {"element": "In", "height_ang": -3.23, "neighbours_ang": "2 As at 2.641, 1 As at 2.659, 1 As at 2.699", "bader_charge_e": 0.84}, {"element": "As", "height_ang": -1.09, "neighbours_ang": "1 As at 2.456, 2 In at 2.674, 1 In at 2.699", "bader_charge_e": -0.57}, {"element": "In", "height_ang": -1.04, "neighbours_ang": "1 As at 2.644, 2 As at 2.674, 1 In at 2.764", "bader_charge_e": 0.59}]}, "starts_on_the_coarser_mesh_r2SCAN": [{"start": "the ideal structure", "atoms": 56, "energy_mJ_per_m2": 437, "sideways_move_from_the_ideal_ang": 0.58, "ended": "as the one given"}, {"start": "the potential's lowest", "atoms": 56, "energy_mJ_per_m2": 437, "sideways_move_from_the_ideal_ang": 0.58}, {"start": "a shake of the best", "atoms": 56, "energy_mJ_per_m2": 437, "sideways_move_from_the_ideal_ang": 0.57}], "perfect_crystal_r2SCAN": {"space_group": "F-43m (216)", "unstrained_cell_to_which_the_indices_refer": {"a_ang": 6.109, "b_ang": 6.109, "c_ang": 6.109, "alpha": 90.0, "beta": 90.0, "gamma": 90.0}, "bulk_modulus_at_fixed_shape_and_sites_GPa": 57, "unstrained_gap_eV": 0.09, "atoms": [{"element": "In", "neighbours_ang": "4 As at 2.645", "bader_charge_e": 0.84}, {"element": "As", "neighbours_ang": "4 In at 2.645", "bader_charge_e": -0.84}]}, "structure_r2SCAN": {"space_group": "Pnnm (58)", "cell_ang": [[4.32, 0.0, 0.0], [0.0, 6.109, 0.0], [0.0, 0.0, 60.563]], "atoms_ang": ["In 2.160 3.344 1.029", "As 0.000 4.871 1.045", "In 0.000 0.288 3.208", "As 2.160 1.815 3.187", "In 2.160 3.344 5.342", "As 0.000 4.871 5.371", "In 0.000 0.285 7.541", "As 2.160 1.811 7.495", "In 2.160 3.344 9.641", "As 0.000 4.869 9.713", "In 0.000 0.313 11.871", "As 2.160 1.830 11.797", "In 2.160 3.201 14.058", "As 0.000 4.776 14.010", "As 0.000 -0.195 16.186", "In 2.160 1.381 16.138", "As 2.160 2.751 18.399", "In 0.000 4.268 18.325", "As 0.000 -0.287 20.483", "In 2.160 1.238 20.554", "As 2.160 2.771 22.700", "In 0.000 4.297 22.655", "As 0.000 -0.289 24.825", "In 2.160 1.238 24.854", "As 2.160 2.767 27.009", "In 0.000 4.293 26.988", "As 0.000 -0.289 29.151", "In 2.160 1.238 29.167", "As 2.160 2.765 31.326", "In 0.000 4.292 31.310", "As 0.000 -0.288 33.469", "In 2.160 1.239 33.489", "As 2.160 2.766 35.652", "In 0.000 4.293 35.624", "As 0.000 -0.284 37.777", "In 2.160 1.242 37.822", "As 2.160 2.768 39.994", "In 0.000 4.292 39.923", "As 0.000 -0.303 42.079", "In 2.160 1.214 42.153", "As 2.160 2.860 44.291", "In 0.000 4.435 44.340", "In 0.000 0.147 46.419", "As 2.160 1.722 46.468", "In 2.160 3.368 48.606", "As 0.000 4.885 48.680", "In 0.000 0.290 50.836", "As 2.160 1.814 50.765", "In 2.160 3.340 52.937", "As 0.000 4.866 52.982", "In 0.000 0.289 55.135", "As 2.160 1.816 55.107", "In 2.160 3.343 57.270", "As 0.000 4.869 57.290", "In 0.000 0.290 59.449", "As 2.160 1.816 59.433"]}, "notes_on_the_results": {"doubts": ["In HSE06 the DFT code warned of gap_may_close. That is a numerical caution on a cell with little or no gap, and not a finding."]}, "run_times": ["r²SCAN relaxation of the perfect crystal, in the DFT code (2 atoms): 10 s on 8 vCPUs (AMD EPYC).", "a search of a boundary's structures on the learned potential PET-MAD (56 atoms): 46 s on 16 vCPUs (AMD EPYC).", "r²SCAN relaxation of a fault, with single points of it and of the perfect crystal, in the DFT code (56 atoms): 1,169 s on 16 vCPUs (AMD EPYC).", "HSE06 single points on r²SCAN's structures, in the DFT code (56 atoms): 1,250 s on 16 vCPUs (Intel Xeon 6975P-C).", "PBEsol search for the perfect crystal's volume, in the DFT code (2 atoms): 4 s on 8 vCPUs (AMD EPYC).", "PBEsol single points on r²SCAN's structures, in the DFT code (56 atoms): 331 s on 16 vCPUs (AMD EPYC 9755).", "LDA search for the perfect crystal's volume, in the DFT code (2 atoms): 4 s on 8 vCPUs (AMD EPYC).", "LDA single points on r²SCAN's structures, in the DFT code (56 atoms): 165 s on 16 vCPUs (AMD EPYC).", "TASK single points on r²SCAN's structures, in the DFT code (56 atoms): 1,139 s on 32 vCPUs (Intel Xeon)."]}